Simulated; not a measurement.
{"formula": "Ag2BeGeSe4", "space_group": "I-4", "property": "dielectric response", "method": {"name": "r²SCAN perturbation theory, at 0 K", "program": "dft"}, "notes": ["In our tests on crystals that have gaps under 1.5 eV and no Pb or Bi, the electronic permittivity was up to 40% off.", "The indices and the reflectance, at normal incidence, hold well below the gap and above the vibrations, and the polarisability is by Clausius and Mossotti's relation. A single permittivity is a mean over directions, and the single index and the reflectance follow from the mean electronic permittivity. The principal indices are listed lowest first, and the birefringence is their spread.", "Tensors have x along a and y in the plane of a and b, and a Born tensor is that of the atom at its site's listed position, with a row for each direction of the field. An element's sites are numbered in the structure's order.", "The listed frequencies are harmonic, at Γ and transverse, with each degenerate set given once. Stability away from Γ wasn't calculated.", "The static permittivity is for a cell that keeps its shape, so it leaves out any part from a piezoelectric strain.", "The remaining notes are on the crystal's structure and ground state.", "r²SCAN puts Cu's and Ag's filled d levels too high, so such a compound's gap is typically 0.6 to 1.1 eV too narrow, and can close."], "caution": "Some of these results are doubtful; see the notes after them.", "values": {"static_permittivity": 10.6, "electronic_permittivity": 8.03, "ionic_permittivity": 2.61, "refractive_index": 2.83, "principal_refractive_indices": [2.812, 2.846, 2.846], "birefringence": 0.034, "reflectance_below_the_gap": 0.229, "electronic_polarisability_Å3_per_formula_unit": 30.8, "static_permittivity_tensor": [[10.8, 0, 0], [0, 10.8, 0], [0, 0, 10.4]], "electronic_permittivity_tensor": [[8.1, 0, 0], [0, 8.1, 0], [0, 0, 7.91]], "born_charges_e": [{"site": "Ag1", "mean": 1.14, "tensor": [[1.24, -0.11, 0], [0.11, 1.24, 0], [0, 0, 0.95]]}, {"site": "Ag2", "mean": 1.21, "tensor": [[1.33, 0.1, 0], [-0.1, 1.33, 0], [0, 0, 0.97]]}, {"site": "Be", "mean": 1.8, "tensor": [[1.81, -0.53, 0], [0.53, 1.81, 0], [0, 0, 1.79]]}, {"site": "Ge", "mean": 2.79, "tensor": [[2.71, -0.06, 0], [0.06, 2.71, 0], [0, 0, 2.95]]}, {"site": "Se", "mean": -1.74, "tensor": [[-1.61, 0.18, -0.13], [-0.12, -1.93, -0.61], [-0.21, -0.48, -1.67]]}], "infrared_active_frequencies_cm-1": [26, 55, 63, 94, 149, 152, 155, 176, 261, 262, 426, 463], "permittivity_that_each_adds": [0.21, 0.06, 0.02, 0.35, 0.3, 0.31, 0.1, 0.0, 0.43, 0.26, 0.18, 0.39], "other_optical_frequencies_cm-1": [154, 173, 204], "highest_polar_longitudinal_frequency_cm-1": 480}, "structure": {"cell": {"a": 5.937, "c": 10.444}, "sites": [["Ag", "2a", 0, 0, 0], ["Ag", "2c", 0, 0.5, 0.25], ["Be", "2b", 0, 0, 0.5], ["Ge", "2d", 0, 0.5, 0.75], ["Se", "8g", 0.2022, 0.2414, 0.6183]], "relaxed_in": "r²SCAN", "starting_structure": "a calculated one from the Alexandria database"}, "ground_state": {"method": "r²SCAN", "program": "dft", "energy_above_hull_meV_per_atom": 8, "magnetic_order": "none"}, "notes_on_the_results": {"notes": ["The k-mesh may be coarse for the vibrations. It wasn't refined further, since a small error in their forces would change the static permittivity by under 4%.", "The least direct gap is only 1.13 eV in r²SCAN, whose gaps are usually too narrow, so the electronic permittivity and the figures that follow from it may be too large. In our tests r²SCAN's ε∞ was 7% above measurement in GaAs, but 29% in Cu₂O, whose band edge has d states.", "Of the 2.61 that the ions add to the mean permittivity, 0.43 comes from the vibration at 261 cm⁻¹ (kinetic energy 57% Ge and 43% Se), 0.39 from that at 463 cm⁻¹ (94% Be) and 0.35 from that at 94 cm⁻¹ (48% Ag, 33% Se and 17% Ge). The lowest vibration that adds 0.1 or more is at 26 cm⁻¹ (66% Ag and 32% Se), and adds 0.21. The polar vibrations' mean frequency, weighted by what each adds and taken over inverse squares, is 79 cm⁻¹.", "The lowest optical vibration's kinetic energy is 66% Ag and 32% Se, and the highest one's 94% Be."], "on_the_method": {"known_error": "In our tests against measurements, in r²SCAN, electronic permittivities over 5, in transition metals' compounds, were typically 16% too high (12 crystals), and static ones under 20 in those compounds were 13% off (10, mostly measured at room temperature)."}}, "run_times": {"this_property": ["r²SCAN DFPT Γ-point phonons, permittivity and Born charges with their ground state (8 atoms, 128 k-points, 432-point k-mesh for the density and further k-points of its own for the field's response): 1.7 min on 16 vCPUs (Intel Xeon)."]}}